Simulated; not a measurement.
{"formula": "Mn3Ga2Al", "space_group": "Cmmm", "property": "magnetic ground state among collinear orders", "method": {"name": "r²SCAN", "program": "dft", "known_error": "On metals of V to Ni other than oxides and halides in our tests, it told rightly whether a magnet has a net moment or is an antiferromagnet in 82 of 96, made strong magnets' net moments 14% too large on average, and gave moments to 13 of 22 that have no magnetic order. Its competing phases and elements may have used one too. Put on one zero, their energies agreed within 0.13 meV per atom in nine of ten, but about one magnetic run in fifty ended in another state."}, "notes": ["The moments are spins alone, and a site's is that within a sphere whose radius is about 0.4 of its atom's shortest bond.", "A label such as Mn1 counts that element's sites, in the structure's order.", "r²SCAN can give a metal moments that are too large, or that the real one lacks, and can choose the wrong order.", "r²SCAN's large moments on Mn made several metals' volumes over 5% too large in our tests."], "caution": "Some of these results are doubtful; see the notes after them.", "structure": {"cell": {"a": 3.924, "b": 11.778, "c": 3.641}, "sites": [["Mn", "2a", 0, 0, 0], ["Mn", "4i", 0, 0.3328, 0], ["Ga", "4j", 0, 0.1646, 0.5], ["Al", "2c", 0.5, 0, 0.5]], "relaxed_in": "r²SCAN", "starting_structure": "a calculated one from the Alexandria database"}, "values": {"magnetic_order": "antiferromagnetic", "kind_of_order_is_decided_in_this_method": true, "net_moment_μB_per_formula_unit": 0.0, "site_moments_μB": {"Mn1": [3.3, -3.3], "Mn2": [3.37, -3.37]}, "list_of_orders": [{"order": "the ground state's order (spins opposed in none of the Mn1–Mn2 pairs at 2.69 Å, none of the Mn2–Mn2 pairs at 2.69 Å and all of the Mn1–Mn1 pairs at 3.73 Å)", "energy_meV_per_magnetic_atom": -20}, {"order": "parallel spins", "energy_meV_per_magnetic_atom": 0}, {"order": "spins opposed in none of the Mn1–Mn2 pairs at 2.69 Å, all of the Mn2–Mn2 pairs at 2.69 Å and none of the Mn1–Mn1 pairs at 3.73 Å", "energy_meV_per_magnetic_atom": 14.7}, {"order": "spins opposed in all of the Mn1–Mn2 pairs at 2.69 Å, all of the Mn2–Mn2 pairs at 2.69 Å and none of the Mn1–Mn1 pairs at 3.73 Å", "energy_meV_per_magnetic_atom": 27}]}, "ground_state": {"method": "r²SCAN", "program": "dft", "energy_above_hull_meV_per_atom": 0}, "notes_on_the_results": {"notes": ["By their coarse meshes of k-points, the list's energies can be several meV off.", "Spins are parallel out to 2.78 Å, and opposed in all of the Mn1–Mn1 pairs at 3.64 Å and in all of the Mn2–Mn2 pairs at 3.64 Å. The spins form alternating (001) layers, 3.6 Å apart.", "This is the lowest state found from 15 collinear starts. The list's distances and energies, per Mn, are from rougher runs with fewer k-points, on the structure relaxed from parallel spins. With the two compared states relaxed and with the full k-points, this state lies 60 meV per Mn below parallel spins. The list leaves out further states, from +25 up.", "This order ends lower than in the list, after a relaxation that strains the crystal by up to 3.3%."]}}